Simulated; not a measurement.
{"formula": "Y4Al2P", "space_group": "C2/m", "property": "magnetic ground state among collinear orders", "method": {"name": "r²SCAN", "program": "dft", "known_error": "On metals with no moment on V to Ni or in an f shell in our tests, it told rightly whether a magnet has a net moment or is an antiferromagnet in 4 of 7, gave moments to 7 of 18 that have no magnetic order, and made weak magnets' moments several times too large. Its competing phases and elements may have used any of our builds. Put on one zero, their energies agreed within 0.13 meV per atom in nine of ten, but about one magnetic run in fifty ended in another state."}, "notes": ["The moments are spins alone, and a site's is that within a sphere whose radius is about 0.4 of its atom's shortest bond.", "A label such as Y1 counts that element's sites, in the structure's order.", "The polarisation is averaged over about 0.1 eV."], "caution": "Some of these results are doubtful; see the notes after them.", "values": {"magnetic_order": "ferromagnetic", "kind_of_order_is_decided_in_this_method": false, "net_moment_μB_per_formula_unit": 1.45, "magnetisation_T": 0.093, "site_moments_μB": {"Y1": 0.12, "Y2": 0.1, "Al": -0.03}, "spin_polarisation_at_fermi_level_percent": 5, "list_of_orders": [{"order": "parallel spins", "energy_meV_per_magnetic_atom": 0}, {"order": "no moments", "energy_meV_per_magnetic_atom": 11.7}]}, "structure": {"cell": {"a": 12.103, "b": 4.152, "c": 8.711, "beta": 123.58}, "sites": [["Y", "4i", 0.0884, 0, 0.3667], ["Y", "4i", 0.3261, 0, 0.9178], ["Al", "4i", 0.3786, 0, 0.3431], ["P", "2a", 0, 0, 0]], "relaxed_in": "r²SCAN", "starting_structure": "a calculated one from the Alexandria database"}, "ground_state": {"method": "r²SCAN", "program": "dft", "energy_above_hull_meV_per_atom": 66}, "notes_on_the_results": {"notes": ["By their coarse meshes of k-points, the list's energies can be several meV off.", "The magnetic order is undecided, since a rougher run with opposed spins, which are slight within the atomic spheres, ended near or below parallel spins and wasn't followed up. The values are for the lowest of the other states. DFT often gives a metal weak moments that the real one lacks, so this one's may not be real.", "No state is clearly lower than this one, of those found from seven collinear starts. The list's distances and energies, per Y, are from rougher runs with fewer k-points, on the structure relaxed from parallel spins. With the two compared states relaxed and with the full k-points, the best other state lies 11.0 meV per Y higher. One rougher run, whose opposed spins are slight within the atomic spheres, ended 2.8 meV per Y above parallel spins, and isn't counted among the other states. So parallel spins may lead by less or not at all."]}}